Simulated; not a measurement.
{"formula": "SrMo2O4(PO4)2", "space_group": "P2_1/c", "property": "refractive index and optical absorption", "method": {"name": "r²SCAN by independent particles, moved to HSE06's gap, without excitons, local fields, phonons or spin–orbit coupling", "program": "dft", "known_error": "In our tests on 54 crystals with direct gaps over 1.2 eV, it missed the refractive index measured below the gap by 3% on average, while Abbe numbers were about a quarter too high, and absorption near the edge was often only half the measured."}, "notes": ["The onsets share the error of HSE06's gap. In our tests on 35 oxides of early transition metals to which it gave over 4 eV, HSE06's gap was always wider than the measured one, mostly an edge of absorption, by 1.0 eV on average.", "Coordinates of k are in the reciprocal axes of the conventional cell.", "The remaining notes are on the crystal's structure and ground state.", "The gap in r²SCAN is typically 20 to 30% too narrow, by our tests."], "values": {"refractive_index_at_long_wavelengths": 1.89, "electronic_permittivity": 3.59, "refractive_index_at_589_nm": 1.94, "refractive_index_at_589_nm_by_polarisation": {"perpendicular to the bc plane": 1.87, "along c": 1.96, "along b": 1.99}, "birefringence_at_long_wavelengths": 0.111, "birefringence_at_589_nm": 0.116, "abbe_number": 26, "onset_of_direct_absorption_at_1_per_μm_eV": 4.29, "onset_above_band_gap_eV": 0.1, "onset_of_direct_absorption_at_10_per_μm_eV": 4.77, "direct_absorption_at_589_nm_per_μm": 0, "efficiency_of_an_ideal_solar_cell_0.5_μm_thick_by_direct_absorption_percent": 0.0}, "structure": {"cell": {"a": 6.345, "b": 12.307, "c": 11.829, "beta": 92.12}, "sites": [["Sr", "4e", 0.0057, 0.1255, 0.236], ["Mo", "4e", 0.2526, 0.1292, 0.5952], ["Mo", "4e", 0.2532, 0.6152, 0.5992], ["P", "4e", 0.243, 0.1231, 0.9583], ["P", "4e", 0.2423, 0.5653, 0.8887], ["O", "4e", 0.0584, 0.0827, 0.8799], ["O", "4e", 0.066, 0.6478, 0.9106], ["O", "4e", 0.1927, 0.0458, 0.4384], ["O", "4e", 0.2153, 0.6341, 0.4566], ["O", "4e", 0.2315, 0.2457, 0.9717], ["O", "4e", 0.2406, 0.0642, 0.0719], ["O", "4e", 0.233, 0.743, 0.6547], ["O", "4e", 0.2363, 0.0092, 0.6673], ["O", "4e", 0.2589, 0.5436, 0.7617], ["O", "4e", 0.2758, 0.225, 0.6998], ["O", "4e", 0.446, 0.0929, 0.8958], ["O", "4e", 0.4477, 0.6154, 0.9391]], "relaxed_in": "r²SCAN", "starting_structure": "a calculated one from the Open Quantum Materials Database"}, "ground_state": {"method": "r²SCAN", "program": "dft", "energy_above_hull_meV_per_atom": 0, "magnetic_order": "none"}, "notes_on_the_results": {"notes": ["Every transition is moved up by 1.20 eV, which makes the least direct gap 4.24 eV, as in HSE06. The band gap in HSE06 is 4.19 eV, and without phonons nothing is absorbed between the two.", "The transition across r²SCAN's least direct gap, at a point near k = (0.15, 0, 0.03), is weak: its Kane energy 2|p|²/m is 0.02 eV, as a mean over polarisations. The first transition at that point whose mean Kane energy is 1 eV or more lies 1.36 eV higher.", "Some polarisation reaches 1 per μm at 4.28 eV, and at 4.43 eV all of them do, a spread of 0.15 eV. The first polarisation lies at 26° from c and the last at 19° from a, 81° apart. In between, the strongest absorption falls back to 1.2 per μm, at 4.38 eV.", "Up to 11 eV, the mean ε₂, smoothed by 0.1 eV, has peaks of 5.4 at 6.3 eV and 2.2 at 8.0 eV."]}, "run_times": {"this_property": ["HSE06 single point with band energies (68 atoms, 6 k-points, bands at 8 k-points): 93 s on 32 vCPUs (Intel Xeon).", "r²SCAN single point with independent-particle optics (68 atoms, 20 k-points, 498 bands, k·p interpolation between the k-points): 92 s on 16 vCPUs (AMD EPYC).", "r²SCAN single point with independent-particle optics (68 atoms, 20 k-points, 1 k-point for the optics, 165 empty bands): 43 s on 16 vCPUs (AMD EPYC).", "Together these used 86 vCPU-minutes."]}}